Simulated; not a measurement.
{"formula": "MnFe2O4", "space_group": "Fd-3m", "property": "cell", "units": {"volume": "Å³ per atom", "a": "Å"}, "notes": ["A calculated cell leaves out zero-point and thermal expansion, unless its method names them.", "The starting structure is a measured one from the Crystallography Open Database, with 14 atoms in the primitive cell.", "It is calculated as a normal spinel, with all the Mn on the tetrahedral sites. Real samples are partly inverted.", "The ground states with a U are in r²SCAN+U (U = 1.7 eV on Mn and 2.5 eV on Fe) and PBE+U (U = 3.9 eV on Mn and 3.5 eV on Fe).", "Each ground state has the lowest of a few collinear magnetic orders, which needn't be the real crystal's.", "A method without structure_from relaxed the crystal itself. Its time sums all of its runs on this crystal, with any search of magnetic orders. A method with structure_from starts from that ground state, whose runs its time leaves out, and so does one with relaxed_again_from, which then relaxes the crystal by its own method. Runs on elements and free atoms, which many crystals share, are mostly left out too. Machines differ, so like runs' times can differ severalfold. K-points are counted before symmetry."], "notes_on_several_methods": [{"methods": ["AM05", "BLYP", "PBE", "PBEsol", "revPBE", "RPBE", "BEEF-vdW", "optB86b-vdW", "optB88-vdW", "PBE+D3", "rev-vdW-DF2", "revPBE+D3", "rVV10", "vdW-DF-cx", "vdW-DF2", "vdW-DF3-opt2", "r²SCAN", "r²SCAN+D3", "r²SCAN+D4", "r²SCAN+rVV10"], "note": "The ground state's runs didn't search the filling of the open d or f shell, so a state of lower energy, perhaps with a gap, may have been missed."}], "caution": "Some of these results are doubtful; see the notes after them.", "calculated": {"learned potentials": [{"method": "PET-OMATPES (a learned potential that was trained on r²SCAN), at its own relaxed structure and not DFT's", "program": "UPET 0.3.1; MACE 0.3.16; ASE 3.30", "calculation": "a look by learned potentials", "values": {"volume": 10.73}, "vCPU_hours": 0.75, "longest_run": "The learned potentials MACE-MPA-0, PET-MAD, PET-OMat and PET-OMATPES, relaxation in each (56 atoms): 82 s on 4 vCPUs (AMD EPYC)"}], "GGAs": [{"method": "AM05", "program": "VASP 6.6.1", "values": {"volume": 10.28, "a": 8.319}, "magnetic_order": "ferrimagnetic"}, {"method": "BLYP", "program": "our DFT code", "values": {"volume": 11.09, "a": 8.533}, "magnetic_order": "ferrimagnetic", "vCPU_hours": 12, "longest_run": "Our DFT code, BLYP relaxation (28 atoms, 150 k-points, spin-polarised, 6 steps): 25 min on 16 vCPUs (Intel Xeon)"}, {"method": "PBE", "program": "VASP 6.6.1", "values": {"volume": 10.77, "a": 8.448}, "magnetic_order": "ferrimagnetic"}, {"method": "PBE", "program": "our DFT code", "values": {"volume": 10.76, "a": 8.447}, "magnetic_order": "ferrimagnetic", "vCPU_hours": 19, "longest_run": "Our DFT code, PBE relaxation (28 atoms, 150 k-points, spin-polarised, 11 steps): 46 min on 16 vCPUs (Intel Xeon)"}, {"method": "PBEsol", "program": "our DFT code", "values": {"volume": 10.24, "a": 8.309}, "magnetic_order": "ferrimagnetic", "vCPU_hours": 2.1, "longest_run": "Our DFT code, PBEsol relaxation (14 atoms, 7×7×7 k-mesh, spin-polarised, 7 steps): 3.0 min on 4 vCPUs (Intel Xeon)"}, {"method": "PBEsol", "program": "VASP 6.6.1", "values": {"volume": 10.26, "a": 8.313}, "magnetic_order": "ferrimagnetic"}, {"method": "revPBE", "program": "our DFT code", "values": {"volume": 11.08, "a": 8.529}, "magnetic_order": "ferrimagnetic", "vCPU_hours": 1.1, "longest_run": "Our DFT code, revPBE relaxation (14 atoms, 6×6×6 k-mesh, spin-polarised, 11 steps): 1.9 min on 4 vCPUs (Intel Xeon)"}, {"method": "RPBE", "program": "our DFT code", "values": {"volume": 11.19, "a": 8.558}, "magnetic_order": "ferrimagnetic", "vCPU_hours": 1.1, "longest_run": "Our DFT code, RPBE single point (28 atoms, 64 k-points, spin-polarised, light settings): 1.7 min on 16 vCPUs (Intel Xeon)"}, {"method": "PBEsol, at 300 K with vibrations, on the crystal relaxed again in that", "program": "Our DFT code; the learned potential PET-OMat", "relaxed_again_from": "r²SCAN+U", "calculation": "quasi-harmonic phonons", "magnetic_order_of_its_ground_state": "ferrimagnetic", "notes": ["Learned potentials only chose its wavevectors and screened its stability."], "values": {"volume": 10.33}, "details": {"volume": "and 10.24 without them"}, "vCPU_hours": 16, "longest_run": "Our DFT code, PBEsol single point (28 atoms, 108 k-points, spin-polarised): 7.8 min on 16 vCPUs (Intel Xeon)"}], "GGAs with dispersion forces": [{"method": "BEEF-vdW", "program": "VASP 6.6.1", "values": {"volume": 11.09, "a": 8.531}, "magnetic_order": "ferrimagnetic"}, {"method": "optB86b-vdW", "program": "VASP 6.6.1", "values": {"volume": 10.51, "a": 8.38}, "magnetic_order": "ferrimagnetic"}, {"method": "optB88-vdW", "program": "VASP 6.6.1", "values": {"volume": 10.65, "a": 8.417}, "magnetic_order": "ferrimagnetic"}, {"method": "PBE+D3", "program": "our DFT code", "caution": "Some of these results are doubtful; see the notes after them.", "values": {"volume": 10.56, "a": 8.393}, "magnetic_order": "ferrimagnetic", "vCPU_hours": 5.8, "longest_run": "Our DFT code, PBE+D3 single point (28 atoms, 64 k-points, spin-polarised, light settings): 7.3 min on 16 vCPUs (Intel Xeon)"}, {"method": "rev-vdW-DF2", "program": "VASP 6.6.1", "values": {"volume": 10.54, "a": 8.388}, "magnetic_order": "ferrimagnetic"}, {"method": "revPBE+D3", "program": "our DFT code", "caution": "Some of these results are doubtful; see the notes after them.", "values": {"volume": 10.66, "a": 8.42}, "magnetic_order": "ferrimagnetic", "vCPU_hours": 1.7, "longest_run": "Our DFT code, revPBE+D3 relaxation (14 atoms, 6×6×6 k-mesh, spin-polarised, 9 steps): 3.5 min on 4 vCPUs (Intel Xeon)"}, {"method": "rVV10", "program": "VASP 6.6.1", "values": {"volume": 10.84, "a": 8.467}, "magnetic_order": "ferrimagnetic"}, {"method": "vdW-DF-cx", "program": "VASP 6.6.1", "values": {"volume": 10.41, "a": 8.353}, "magnetic_order": "ferrimagnetic"}, {"method": "vdW-DF2", "program": "VASP 6.6.1", "values": {"volume": 11.35, "a": 8.599}, "magnetic_order": "ferrimagnetic"}, {"method": "vdW-DF3-opt2", "program": "VASP 6.6.1", "values": {"volume": 10.47, "a": 8.369}, "magnetic_order": "ferrimagnetic"}], "meta-GGAs": [{"method": "LAK", "program": "VASP 6.6.1", "values": {"volume": 11.2, "a": 8.56}, "magnetic_order": "ferrimagnetic"}, {"method": "r²SCAN", "program": "our DFT code", "values": {"volume": 10.81, "a": 8.459}, "magnetic_order": "ferrimagnetic", "vCPU_hours": 1.9, "longest_run": "Our DFT code, r²SCAN single point (28 atoms, 64 k-points, spin-polarised, light settings): 77 s on 16 vCPUs (Intel Xeon)"}, {"method": "r²SCAN", "program": "VASP 6.6.1", "values": {"volume": 10.8, "a": 8.456}, "magnetic_order": "ferrimagnetic"}, {"method": "r²SCAN", "program": "ABINIT 10.8.3", "values": {"volume": 10.83, "a": 8.465}, "magnetic_order": "ferrimagnetic"}, {"method": "r²SCAN+D3", "program": "our DFT code", "caution": "Some of these results are doubtful; see the notes after them.", "values": {"volume": 10.72, "a": 8.436}, "magnetic_order": "ferrimagnetic", "vCPU_hours": 1.4, "longest_run": "Our DFT code, r²SCAN+D3 relaxation (14 atoms, 5×5×5 k-mesh, spin-polarised, 6 steps): 67 s on 16 vCPUs (Intel Xeon)"}, {"method": "r²SCAN+D4", "program": "our DFT code", "values": {"volume": 10.8, "a": 8.456}, "magnetic_order": "ferrimagnetic", "vCPU_hours": 2.8, "longest_run": "Our DFT code, r²SCAN+D4 relaxation (14 atoms, 5×5×5 k-mesh, spin-polarised, 10 steps): 4.0 min on 16 vCPUs (Intel Xeon)"}, {"method": "r²SCAN+rVV10", "program": "our DFT code", "values": {"volume": 10.71, "a": 8.434}, "magnetic_order": "ferrimagnetic", "vCPU_hours": 1.5, "longest_run": "Our DFT code, r²SCAN+rVV10 relaxation (14 atoms, 5×5×5 k-mesh, spin-polarised, 6 steps): 67 s on 16 vCPUs (Intel Xeon)"}], "functionals with a Hubbard U": [{"method": "PBE+U", "program": "our DFT code", "values": {"volume": 11.52, "a": 8.642}, "magnetic_order": "ferrimagnetic", "vCPU_hours": 0.9, "longest_run": "Our DFT code, PBE+U search for the lowest filling of the orbitals (14 atoms, 16 k-points, spin-polarised, light settings): 3.3 min on 4 vCPUs (AMD EPYC)"}, {"method": "r²SCAN+U", "program": "our DFT code", "values": {"volume": 11.09, "a": 8.532}, "magnetic_order": "ferrimagnetic", "vCPU_hours": 0.69, "longest_run": "Our DFT code, r²SCAN+U single point (28 atoms, 32 k-points, spin-polarised, light settings): 59 s on 16 vCPUs (Intel Xeon)"}, {"method": "r²SCAN+U, at 300 K with vibrations", "program": "Our DFT code; the learned potential PET-OMat", "structure_from": "r²SCAN+U", "calculation": "quasi-harmonic phonons", "magnetic_order_of_its_ground_state": "ferrimagnetic", "notes": ["Learned potentials only chose its wavevectors and screened its stability."], "values": {"volume": 11.2}, "details": {"volume": "and 11.09 without them"}, "vCPU_hours": 16, "longest_run": "Our DFT code, r²SCAN+U single point (28 atoms, 75 k-points, spin-polarised): 4.7 min on 16 vCPUs (Intel Xeon)"}], "hybrid functionals": [{"method": "B3LYP", "program": "our DFT code", "values": {"volume": 11.24, "a": 8.569}, "magnetic_order": "ferrimagnetic", "vCPU_hours": 13, "longest_run": "Our DFT code, B3LYP relaxation (14 atoms, 4×4×4 k-mesh, spin-polarised, 4 steps): 6.6 min on 16 vCPUs (Intel Xeon)"}, {"method": "HSE06", "program": "our DFT code", "values": {"volume": 11.0, "a": 8.508}, "magnetic_order": "ferrimagnetic", "vCPU_hours": 13, "longest_run": "Our DFT code, HSE06 relaxation (14 atoms, 4×4×4 k-mesh, spin-polarised, 4 steps): 12 min on 16 vCPUs (Intel Xeon)"}, {"method": "HSE06+D3", "program": "our DFT code", "caution": "Some of these results are doubtful; see the notes after them.", "values": {"volume": 10.8, "a": 8.456}, "magnetic_order": "ferrimagnetic", "vCPU_hours": 12, "longest_run": "Our DFT code, HSE06+D3 relaxation (14 atoms, 4×4×4 k-mesh, spin-polarised, 5 steps): 7.2 min on 16 vCPUs (Intel Xeon)"}, {"method": "HSEsol", "program": "our DFT code", "values": {"volume": 10.7, "a": 8.431}, "magnetic_order": "ferrimagnetic", "vCPU_hours": 9.6, "longest_run": "Our DFT code, HSEsol relaxation (14 atoms, 4×4×4 k-mesh, spin-polarised, 4 steps): 3.7 min on 16 vCPUs (Intel Xeon)"}, {"method": "PBE0", "program": "our DFT code", "values": {"volume": 11.0, "a": 8.508}, "magnetic_order": "ferrimagnetic", "vCPU_hours": 13, "longest_run": "Our DFT code, PBE0 relaxation (14 atoms, 4×4×4 k-mesh, spin-polarised, 5 steps): 6.4 min on 16 vCPUs (Intel Xeon)"}, {"method": "r²SCAN0", "program": "our DFT code", "values": {"volume": 10.9, "a": 8.482}, "magnetic_order": "ferrimagnetic", "vCPU_hours": 12, "longest_run": "Our DFT code, r²SCAN0 relaxation (14 atoms, 4×4×4 k-mesh, spin-polarised, 4 steps): 7.0 min on 16 vCPUs (Intel Xeon)"}, {"method": "r²SCANh", "program": "our DFT code", "values": {"volume": 10.88, "a": 8.478}, "magnetic_order": "ferrimagnetic", "vCPU_hours": 11, "longest_run": "Our DFT code, r²SCANh relaxation (14 atoms, 4×4×4 k-mesh, spin-polarised, 4 steps): 4.8 min on 16 vCPUs (Intel Xeon)"}]}, "without_a_value": [{"methods": ["SCAN in VASP"], "why": "Our set-up doesn't run it."}, {"methods": ["r²SCAN-L in VASP"], "why": "Our set-up doesn't run it."}, {"methods": ["OFR2 in VASP"], "why": "Our set-up doesn't run it."}, {"methods": ["AFQMC on the volume"], "why": "Our set-up doesn't run it: As it's set up here, AFQMC walks closed shells at one k-point, so it takes only an insulator without moments, and this crystal isn't one."}], "notes_on_the_results": {"notes_on_several_methods": [{"methods": ["PBE+D3", "revPBE+D3", "r²SCAN+D3", "HSE06+D3"], "note": "D3's coefficients change steeply with this crystal's size, which may have given it a false cell, energy, modulus or magnetic order."}]}}